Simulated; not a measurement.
{"formula": "Ca2BiGaO6", "space_group": "P2_1/c", "property": "point defect", "of": {"defect": "Bi on Ga's site"}, "method": {"name": "r²SCAN supercell at one k-point, searched from several starting structures in PBEsol, relaxed in VASP, given its energies by single points in our DFT code, corrected for its size, and set against HSE06's band edges", "program": "VASP 6.6.1 for the supercells' structures, with our DFT code for their energies, our DFT code for the band edges and the permittivity, and pydefect 0.10.1 for the correction", "known_error": "This sort of defect wasn't checked systematically, but donors' levels deeper than 0.1 eV were 0.4 eV from measured ones on average, and anion vacancies' 0.6 eV; formation energies were 0.5 eV off for Schottky and Frenkel pairs, nearly all in halides, and a like calculation of neutral oxygen vacancies was 0.8 eV off. All those tests but the oxygen vacancies' had VASP's energies for the supercells, and not our DFT code's. The cells weren't relaxed again in our DFT code, which would usually change the energies only slightly."}, "notes": ["Charges from +2 to 0 were calculated, in a supercell of 80 atoms whose images lie 11.0 Å apart. There, at one mean-value k-point, away from Γ, VASP relaxed ten defect structures with PBEsol, and then, with r²SCAN, the best at each charge that the defect held. A relaxation stops, often at its first step in the second functional, once it is predicted to gain under 4 meV more in the first or 8 meV in the second, and that gain is counted. One that runs out of steps may have up to 50 meV left. The size correction (after Kumagai and Oba) uses a static permittivity of 17 to 24 by axis.", "The remaining notes are on the crystal's structure and ground state.", "The gap in r²SCAN is typically 20 to 30% too narrow, by our tests."], "caution": "Some of these results are doubtful; see the notes after them.", "structure": {"cell": {"a": 5.487, "b": 5.65, "c": 9.539, "beta": 124.71}, "sites": [["Ca", "4e", 0.2663, 0.0554, 0.7512], ["Bi", "2a", 0, 0, 0], ["Ga", "2d", 0.5, 0, 0.5], ["O", "4e", 0.1553, 0.0369, 0.2575], ["O", "4e", 0.2585, 0.6955, 0.0529], ["O", "4e", 0.3626, 0.2083, 0.0536]], "relaxed_in": "r²SCAN", "starting_structure": "a calculated one from the Alexandria database"}, "values": {"host_band_gap_eV": 2.75, "stable_charges": [2, 1, 0], "further_charges_may_be_stable": true, "transition_levels": [{"charges": "+2/+1", "above_valence_band_eV": 2.48, "below_conduction_band_eV": 0.26}, {"charges": "+1/0", "above_valence_band_eV": 2.55, "below_conduction_band_eV": 0.19, "kind": "probably a shallow donor"}], "formation_energy_with_fermi_level_at_valence_band_top_eV": {"+2": -3.52, "+1": -1.04, "0": 1.52}, "formation_energy_with_fermi_level_in_mid_gap_eV": -0.77, "growth_for_these_energies": {"chemical_potentials_from_elements_at_0_K_eV": {"Bi": -2.96, "Ga": -4.91}, "in_equilibrium_with": ["the phases into which the crystal would decompose, in its place", "solid Ca₄Bi₂O₉ (structure by analogy)", "solid Ca₂Bi₂O₇ (structure by analogy)", "solid CaGa₂O₄ from the Materials Project", "solid Bi₂Ga₄O₉ from the Materials Project"]}, "unpaired_electrons": {"+2": 0, "+1": 1, "0": 0}}, "ground_state": {"method": "r²SCAN", "program": "our DFT code", "energy_above_hull_meV_per_atom": 8, "magnetic_order": "none"}, "notes_on_the_results": {"notes": ["Aligned by the mean electrostatic potential, HSE06's valence-band top lies 0.78 eV below r²SCAN's, and its conduction-band bottom 0.08 eV above r²SCAN's, whose gap is 1.89 eV with the supercell's settings. These values leave out spin–orbit coupling, which widens the ground state's gap by 0.02 eV. Unless it is said below, a deep level stays put while those edges move, so its depth changes by that edge's shift.", "The formation energies and levels are from single points in our DFT code with r²SCAN, at the same k-point, on the structures that VASP relaxed: the perfect cell's and the defect's at charges of +2, +1 and 0. The elements' energies are our DFT code's too, as the chemical potentials are. The structures, the spins, the orbitals that decide which states count and the relaxation that follows a capture are VASP's. So are r²SCAN's own gap and band edges above.", "At a charge of +1 and 0 the electron has a wide orbital made of the band's own states, so that electron's energy is counted from the conduction-band bottom, and moves with it from r²SCAN to HSE06.", "At a charge of +2, it has 6 O at 2.08 Å, where Ga had 6 O at 2.00 Å. At a charge of +1, with one unpaired electron and 42% of the atoms' spin on one Bi and six O, it has 6 O at 2.12 Å, where Ga had 6 O at 2.00 Å. At a charge of 0, it has 6 O at 2.17 Å, where Ga had 6 O at 2.00 Å.", "By these energies the crystal can't form from O₂ at 1000 K and 1 bar (−1.10 eV for O), so, of the growths that its competing phases allow, the one that needs the least of that gas is taken, whether or not it is the best. These energies put the crystal 8 meV per atom above its competing phases of other formulas, which is within the functional's error, so it is taken as level with them, which narrows the chemical potentials' range or fixes them.", "The following capture's numbers are only for information, and aren't settled, since a carrier has a wide orbital, which so small a cell confines. At a charge of +1 the defect can capture a hole from the valence-band top, which frees 2.48 eV. The atoms then move, by 0.8 amu^½ Å in mass-weighted distance, and give 0.40 eV to phonons, so the emission peaks at 2.08 eV. Of that relaxation, 0.25 eV is the correction for the cell's size, mostly for the ions' polarisation beyond it. The motion and its forces are only those within the cell. By the forces that set off that motion, the phonons' mean energy is 76 meV, and so the Huang–Rhys factor is 5.3. That makes the band 0.41 eV wide at half its height in the cold, and 0.43 eV at 300 K. The two states' parabolas cross 2.7 eV up, which is the classical barrier to capture without light. Any error in HSE06's gap passes into these energies.", "No run was made at a negative charge, since the search stops where PBEsol shows no level of the defect's own for more electrons, so such a state isn't ruled out.", "With the Fermi level less than 1.76 eV above the valence-band top its energy is below zero, so it would form until it had pushed the Fermi level back.", "The level (+1/0) is probably shallow, since nearly all of its depth is the correction for the cell's size. The charge +1 is stable by only 0.04 eV, which is within this method's error, so it may not be stable at all. Only the nearest neighbours are listed, so longer bonds may be left out. In such a compound of Bi, HSE06's gap may be too wide as well as too narrow, and the levels' depths err with it. The edges' error also passes into the formation energies of charged states, and of those with a shallow or localised carrier."]}, "run_times": {"this_property": ["Our DFT code, r²SCAN single point (20 atoms, 36 k-points): 17 s on 4 vCPUs (Intel Xeon).", "Our DFT code, HSE06 single point with band energies (20 atoms, 40 k-points, bands at 3 k-points): 2.1 min on 16 vCPUs (Intel Xeon).", "Our DFT code, r²SCAN single point with band energies (20 atoms, 72 k-points, bands at 4 k-points): 31 s on 4 vCPUs (Intel Xeon).", "Our DFT code, r²SCAN DFPT Γ-point phonons, permittivity and Born charges with their ground state (20 atoms, 75 k-points, further k-points of its own for the field's response): 2.8 min on 16 vCPUs (Intel Xeon).", "pydefect, finite-size charge corrections, 9 runs: 2 to 3 s each on 4 vCPUs (AMD EPYC), summing to 20 s.", "Our DFT code, r²SCAN single point, 4 runs (80 atoms, 1 k-point): from 19 s (charged cell) to 37 s (spin-polarised, charged cell) on 4 vCPUs (Intel Xeon), summing to 1.7 min.", "Its runs, timed or not, include those on the perfect crystal, and any on an element, but not those behind its hull of competing phases."]}}